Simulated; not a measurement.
{"property": "core-level binding energies and their shifts (XPS)", "surface": "bare MgO(100)", "species": "N2H4 (hydrazine), adsorbed whole. 2 of its N are each bonded to 1 Mg of the surface.", "structure_from": "r²SCAN+rVV10 in our DFT code relaxed it, after a search with a learned potential. It's the lowest structure found in which the adsorbate stays whole, and its reactions, which may lead lower, weren't searched for. In that functional it lies at -0.93 eV from the clean slab and the free adsorbate.", "series": ["Core levels after adsorption of N2H4 on bare oxides, changing the oxide"], "slab": "The slab was cut from the bulk crystal, with 3 planes, of which the lowest is held. Its back is bare and relaxed. Here its cell has 48 Mg, 48 O, 2 N and 4 H in all, on 1.41 nm², which makes 0.71 of the added species per nm².", "definition": "A binding energy is the energy that takes one electron out of that atom's core shell, with the other electrons relaxed and the nuclei held, as in the main line of an X-ray photoelectron spectrum (XPS). It counts from the clean face's vacuum level, with the substrate's own lines held where they are on the clean face, as spectra are aligned in practice. A measured spectrum counts from the sample's Fermi level, and so lies several eV lower, so it's the distances between the lines here, the substrate's included, that compare with one. A shift is this line less the other, so that a positive one is a higher binding energy. Its initial-state part is the change in the depth of the shell's Kohn–Sham level without a hole, and its final-state part is the rest, which is negative where the hole is better screened. Satellites, multiplets and vibrations are left out.", "method": "Plane-wave PAW DFT in VASP 6.6.1, in r²SCAN, HSE06 and PBEsol, all on that one structure, with a cutoff of 450 eV, real-space projectors, Gaussian smearing of 0.05 eV, the Γ point, and the Coulomb kernel cut off across the vacuum. The PAW files are Mg_GW, O, N_GW and H. Each energy is the difference of two self-consistent total energies, with and without the hole (ΔSCF). The hole is spherical and has no spin, and the rest of the core is frozen. The runs have no spin. The electron leaves the slab. Our own classical correction turns the thin slab, with a hole in every cell, into a thick solid with one hole. It treats the hole as a charge in a layered dielectric (after Komsa and Pasquarello, Phys. Rev. Lett. 110, 095505, 2013), whose permittivity is the slab's own answer to a field in r²SCAN. With a hole the bands' fillings are held, with few or no empty bands, so VASP's warnings of too few bands and of their order are expected. The energy is minimised until a step gains under 3 meV, or for at most 16 steps (twice, if those still gain over 30), in PBEsol from the ground state's orbitals, and then in each other functional from the last one's. That aims at the state which grows out of the ground state, though where the hole pulls an empty level down, electrons can drift into it. Charges are Bader's, from critic2, and count the hole's own. They're only a rough guide to a shift, since a hole makes its atom's basin swell, and the border between two atoms of one element moves easily. So a species' gain of Bader electrons overstates what the hole draws from the slab, most of all where its atom is bonded to the surface. A bond here is a distance within about 0.4 Å of the sum of two covalent radii.", "scale": "The calculation gives only differences, so each functional is made to match one measured line of each element, which no shift depends on: N 1s at 405.52 eV in NH3 gas (as given by Jana and Herbert, 2023); Mg 2p3/2 at 49.5 eV from the Fermi level in magnesium (as given by the X-Ray Data Booklet), with HSE06 made to match r²SCAN on MgCp2 gas instead; O 1s at 539.9 eV in H2O gas (as given by Ozaki et al., 2016). ", "known_errors": "Our lab check was on OH, water and small molecules on oxides, half of them on TiO₂. r²SCAN missed 14 measured shifts between two lines of one element in one sample by 0.30 eV on average, or 11% of their mean size (HSE06 by 0.31 eV and PBEsol by 0.29 eV), and by 1.1 at most, and had the right sign in 14 of the 14 of 0.2 eV or more. It missed 4 distances between lines of unlike elements by 0.34 eV on average, or 0.16% (HSE06 by 0.26 eV and PBEsol by 0.53 eV), and by 0.5 at most. That met our own marks. The scale of Mg is set in a metallic crystal, and carries over to other materials less well. On such scales r²SCAN's binding energies of gases were off from measurements by -0.1 to +0.1 eV for Sn, -1.2 to -0.3 eV for Ti, -1.1 to -0.3 eV for Cr, +0.3 to +0.4 eV for Fe and +0.2 to +0.9 eV for Co (at most 0.3%), and no other element was tested. A distance between such a line and another element's has that error too, and shifts between like compounds should be surer. On the molecules by which we chose the PAW files, r²SCAN's shifts differed on average from those of all-electron PySCF, whose whole core relaxes, by 0.04 eV for N (1%; 8 molecules; 0.02 eV in the final-state part alone), 0.29 eV for Mg (12%; 4 molecules; 0.07 eV in the final-state part alone) and 0.03 eV for O (2%; 8 molecules; 0.05 eV in the final-state part alone). In tests on a few insulators and semiconductors, a line moved by 0.03 eV on average and 0.16 at most with the holes twice as far apart, at the same coverage (21 holes, in PBEsol); by 0.03 eV on average and 0.10 at most with a thicker slab (9 holes, in PBEsol); by 0.01 eV on average and 0.08 at most with a finer k-mesh (15 holes, in PBEsol); by 0.03 eV on average and 0.13 at most with a cutoff of 600 eV and exact projectors (9 holes, in r²SCAN). Between our thin slabs of one compound, the distance of the substrate's own lines from each other varies by up to about 0.4 eV (0.7 in SrTiO₃). No shift of a surface species from a free molecule was checked against measurements, and such a one also has the error of the face's vacuum level. The lines are for this coverage, and include the field of the species in the other cells. In three PBEsol tests outside metals, a quarter of the coverage moved a line by 0.14 to 0.37 eV, or 14 to 27% of the species' change to the vacuum level. A line also depends on its structure: bonds 0.02 Å shorter moved one molecule's Hf 4f by 0.22 eV.", "substrate": {"about": "Its own lines are of a hole on one atom near the clean slab's middle, which is only 2 Å under its outermost atoms, moved by their initial-state shifts to the mean of that element's atoms there.", "binding_energy_eV": {"Mg 2p3/2": {"r²SCAN": 53.14, "HSE06": 53.14, "PBEsol": 53.01}, "O 1s": {"r²SCAN": 533.87, "HSE06": 533.69, "PBEsol": 534.04}}, "electronic_permittivity_in_the_slab's_middle_in_r²SCAN": 3.2, "change_of_the_vacuum_level_from_the_clean_face's_in_r²SCAN_eV": -0.69}, "lines": [{"line": "N 1s", "atom": "N1", "which_is": "N in N2H4, bonded to 2 H and N, and to Mg of the surface", "atoms_like_it_with_itself": 2, "bond_lengths_ang": {"H": [1.02, 1.02], "N": [1.44], "surface Mg": [2.38]}, "height_over_the_clean_face's_outermost_heavy_atom_ang": 2.3, "binding_energy_eV": {"r²SCAN": 405.77, "HSE06": 405.8, "PBEsol": 405.74}, "shifts": [{"from": "free N2H4's N bonded to 2 H and N", "eV": {"r²SCAN": -0.18, "HSE06": -0.19, "PBEsol": -0.26}, "initial-state_part_in_r²SCAN_eV": 1.22, "final-state_part_in_r²SCAN_eV": -1.4}], "in_r²SCAN": {"bader_charge_without_and_with_the_hole_e": [-0.87, -0.97], "species'_gain_of_bader_electrons_with_the_hole": 0.16, "correction_for_the_hole's_images_already_included_eV": 2.18}}, {"line": "Mg 2p3/2", "atom": "Mg2", "which_is": "surface Mg bonded to 5 O, and to N of the species", "atoms_like_it_with_itself": 2, "bond_lengths_ang": {"O": [2.1, 2.12, 2.12, 2.15, 2.17], "species N": [2.37]}, "height_over_the_clean_face's_outermost_heavy_atom_ang": 0.1, "binding_energy_eV": {"r²SCAN": 53.76, "HSE06": 53.82, "PBEsol": 53.62}, "shifts": [{"from": "the substrate's own line", "eV": {"r²SCAN": 0.62, "HSE06": 0.67, "PBEsol": 0.62}, "initial-state_part_in_r²SCAN_eV": 0.4, "final-state_part_in_r²SCAN_eV": 0.22}], "in_r²SCAN": {"bader_charge_without_and_with_the_hole_e": [1.68, 2.27], "correction_for_the_hole's_images_already_included_eV": 1.9}}], "agreement_of_the_functionals": {"shifts_whose_sign_they_agree_on": 2, "shifts_whose_sign_they_disagree_on": 0, "their_mean_span": "0.07 eV, or 17% of the shifts' mean size"}, "clean_face's_top_atoms'_binding_energies_in_r²SCAN_eV": ["Mg bonded to 5 O, 0.0 Å deep: 53.87"], "structure": {"about": "In Å, with z along the outward normal. The atoms with lines are numbered, and the rest of the species and the slab's nearest atoms follow.", "cell_ang": [[11.866, 0.0, 0.0], [0.0, 11.866, 0.0], [0.0, 0.0, 18.0]], "atoms": ["N1 0.00 0.00 0.00", "Mg2 -0.25 -2.14 -2.22", "N -0.51 -1.35 0.00", "H -0.35 -1.81 0.89", "H -1.51 -1.27 -0.18", "H 0.99 -0.08 -0.21", "H -0.14 0.45 0.90", "O 1.23 -3.64 -2.28", "O 1.28 -0.67 -2.31", "O -1.75 -3.63 -2.27", "O -1.80 -0.66 -2.31", "O -0.26 -2.15 -4.39", "Mg -0.28 0.82 -2.22", "Mg 2.72 0.82 -2.37", "Mg -3.24 -2.15 -2.36", "Mg 2.72 -2.15 -2.35", "Mg -0.26 -5.11 -2.33", "Mg 1.22 -3.62 -4.40", "Mg 1.21 -0.66 -4.40", "Mg -1.73 -3.62 -4.40", "Mg -1.73 -0.66 -4.40", "O 1.23 2.30 -2.27", "Mg -3.24 0.82 -2.35"]}, "run_times": ["the ground state of a slab in VASP, in PBEsol and then r²SCAN and then HSE06, with its answer to a field (102 atoms): 543 s on 16 vCPUs (Intel Xeon).", "a core hole of a slab in VASP, in PBEsol and then r²SCAN and then HSE06, 2 runs (102 atoms): 316 to 346 s each on 16 vCPUs (AMD EPYC)."]}